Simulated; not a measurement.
{"fragment": "Co(CO)2", "formula": "CoC2O2", "covered_by": "AlCl*, 5 in the cell, or 5.5 a nm²", "face": "CoAl(110)", "about": "Part of a network of reactions for the thermal atomic layer deposition of CoAl on itself. The slab was cut from the crystal at rev-vdW-DF2's lattice (a = 2.839 Å), and is 6.2 Å thick, with its lowest 50% of atoms held and Al and Co outermost. It's the face that NiAl and RhAl have lowest in rev-vdW-DF2, and its surface energy is 5% above that of CoAl's own lowest, (210), at the middle of the film's range of chemical potentials. In rev-vdW-DF2's tests of this slab with Cl, CO and an adatom, a finer k-mesh than the energies' moved an energy of adsorption by up to 0.02 eV (0.8%), a wider cell (where the site was the same) by 0.006 eV (0.3%), and more held layers by 0.04 eV (1.9%), where the percentages are of those energies' mean size. The clean slab has no moment in rev-vdW-DF2, but r²SCAN+rVV10 has a magnetic state that is 41 meV an atom lower, which isn't used.", "method": "Plane-wave PAW DFT in our DFT code. rev-vdW-DF2 made the structures and vibrations, from starts that learned potentials proposed, and r²SCAN+rVV10, optB88-vdW and RPBE are single points on those structures. optB88-vdW is close kin to rev-vdW-DF2, so their agreement shows little. RPBE has no dispersion, so it binds large fragments too weakly, to the slab and to each other. A star marks what is adsorbed. Energies are electronic, with no zero-point energy unless they say so. PET-MAD ran with D3 dispersion. The slab is Al32Co32, with its lowest 32 atoms held, in a cell of 0.91 nm² by 25 Å, with a dipole correction. Its k-mesh is 2×2 shifted for structures and 3×3 shifted for energies, which are extrapolated from a Gaussian smearing of 0.2 eV. Each energy had a search for lower electronic states. rev-vdW-DF2's also tested for a magnet, and the other methods have spin only where it found one. In a bond or a structure the slab's atoms are marked (s) and the layer's (l), and z is from the slab's highest atom under the layer alone. Atoms count as bonded within 1.22 times the sum of their covalent radii plus 0.1 Å, and hollows of different stacking aren't told apart. Wavenumbers are with the slab held still, so by the reduced mass the stretch of a bond to one of its atoms is too low, by up to about half where that atom is much the lighter. The layer is held still too, so the stretch of a heavy atom's bond to one of its light atoms can be several times too low. The layer's copies are spectators, and whatever the equation names is added to them. Every structure has that same count, which stay whole on the slab but are arranged anew, and its energy is taken against the layer alone, as its own search arranged it, which needn't be the lowest way. What is added can squeeze the spectators into the rest of a small cell, which can cost more than on a wide face at this coverage. Only a metal atom that is added, bare or in a complex, may bond to spectators, and not if one of its ligands is their like. Any other bond to one counts as another species, and so as another step. Whether such a layer would form, or last at a process's temperature, isn't tested here.", "the_layer_alone_in_rev-vdW-DF2": {"copies_by_their_bonds": {"Al to 2 Al and 2 Co": 5}, "contacts_of_bonding_length_between_copies": {"Al–Cl": 4, "Al–Al": 3}}, "known_errors": ["Against 9 binding energies of H, O and small molecules on Ru, Rh and Ir, derived from measurements, the mean absolute error was 0.33 eV (29% of the mean size) in rev-vdW-DF2, 0.49 (43%) in r²SCAN+rVV10, 0.33 (29%) in optB88-vdW and 0.29 (25%) in RPBE. In rev-vdW-DF2, all of them were too strong. RPBE's error is mostly that of NH₃ and two alkanes, which it binds too weakly or not at all. In rev-vdW-DF2, 7 differences between them of over 0.2 eV (0.61 on average) were 25% off, and 100% had the right sign. So rev-vdW-DF2 missed our pass mark (0.2 eV and 25%, with differences under 50% off and 85% right in sign). Trends between faces are barely tested. No measured case had a halogen, a precursor or a large ligand, or was on Mo or a compound.", "In all 26 whole reactions that were checked against tabulated enthalpies (of metal halides, carbonyls and RuO₄), all four methods put the way from the gaseous precursor to the film too far uphill, by a mean 1.6 to 1.9 eV a molecule (47% to 57% of the mean size). Their spread doesn't show this error, and how it's shared among the steps is unknown.", "That check is of clean faces. Among spectators only two values were checked, water's binding among O on Ru and CO's barrier to burning among O on Rh (with 0.44 of a layer, against the measured 0.5), and the mean absolute error was 0.18 eV (20% of the mean size) in rev-vdW-DF2, 0.33 (37%) in r²SCAN+rVV10, 0.18 (21%) in optB88-vdW and 0.27 (30%) in RPBE. These are too few for a pass.", "A lower arrangement may exist. A fragment that is no step's reactant has seldom had such a start.", "Of 161 random states and tops on covered faces, a search twice as long from another seed found one lower by over 0.1 eV for 29 (18%), by 1.12 eV at most, and only a higher one for 25. It found one for 1 of the 2 that had none.", "In 14 random cases with no spin in the narrower cells, VASP's r²SCAN+rVV10 gave the saddles' heights over their two ends within 0.008 eV of this program's on average (1.0% of their mean size), and 0.04 eV at worst."], "search": "The learned potential PET-MAD relaxed 72 starts, and then 32 changes to the lowest. One more had DFT's state on the clean face, held while the spectators settled. Some were set aside, as it bonded to a spectator (27 starts); a spectator broke up (9 starts); a spectator rose out of contact with the slab (3 starts). Another learned potential relaxed the lowest again. DFT relaxed 5 of the proposed structures.", "reaction": "Co(solid) + 2 CH4(g) + 2 H2O(g) → Co(CO)2* + 6 H2(g)", "its_energy_eV": {"covered": {"rev-vdW-DF2": 2.01, "r²SCAN+rVV10": 2.67, "optB88-vdW": 1.74, "RPBE": 2.8, "range": "1.06 eV, 46% of their mean size (0.93 eV without RPBE)", "signs": "agree"}, "clean": {"rev-vdW-DF2": 2.25, "optB88-vdW": 2.16, "RPBE": 3.02}}, "rise_from_the_clean_face_eV": {"rev-vdW-DF2": -0.25, "optB88-vdW": -0.42, "RPBE": -0.22, "range": "0.20 eV, 67% of their mean size (0.17 eV without RPBE)", "signs": "agree"}, "in_rev-vdW-DF2": {"bonded": "Co to 2 Al and 2 Co; C to 1 Co; Co to a spectator's Al (×2)", "bonded_on_the_clean_face": "Co to 2 Al and 2 Co; C to 1 Co; C to 2 Al and 2 Co", "bonds_to_the_slab_Å": {"Co1–Al(s)": [2.41, 2.45], "Co1–Co(s)": [2.55, 2.75], "C2–Co(s)": [1.86]}, "own_bonds_Å": {"Co1–C2": 1.97, "C2–O3": 1.18, "Co1–C4": 1.75, "C4–O5": 1.16}, "bader_charge_e": -1.53, "bader_charges_e": {"Co1": -0.89, "C2": 0.71, "O3": -1.1, "C4": 0.83, "O5": -1.08}, "work_function_eV": {"the_layer_alone": 4.91, "with_it": 6.03}, "wavenumbers_cm-1": "53 57 85 145 175 194 242 334 399 402 435 502 542 1779 1994", "to_the_nearest_spectators_Å": ["Co1–Al(l) 2.43", "Co1–Al(l) 2.46", "O3–Al(l) 3.57"], "structure_Å": "Co1 0.00 0.00 1.71; C2 1.63 -1.09 1.86; O3 2.28 -1.48 2.76; C4 -0.21 0.04 3.45; O5 -0.29 0.02 4.60; Al(s) -0.88 -1.22 -0.18; Al(s) 0.90 1.26 -0.19; Co(s) -1.62 1.19 -0.17; Co(s) 1.55 -1.08 0.00; Al(l) -2.43 0.06 1.76; Al(l) -0.51 2.40 1.77; Al(l) 5.56 -2.44 1.73"}, "notes": ["The solid metal has r²SCAN+rVV10's own change with spin, which is larger than rev-vdW-DF2's. So no energy against it is given in that method where the surface takes rev-vdW-DF2's."], "doubts": ["Some of these results are doubtful; see the notes after them."], "notes_on_the_results": {"doubts": ["Co(CO)2* on the clean face has a ligand that touches its Co only by another atom than the usual C, which is 2.47 Å away.", "Co(CO)2* on the clean face has a moment, but r²SCAN+rVV10 would make the whole slab a magnet. So that method ran without spin, and its energy includes rev-vdW-DF2's change with spin, of -0.15 eV."]}, "run_times": ["a search for a fragment's layers with the learned potential PET-MAD (84 atoms): 1,362 s on 16 vCPUs (AMD EPYC).", "anneals by molecular dynamics, and relaxations with a learned potential, and not DFT (74 atoms): 92 s on one shared H100.", "relaxations with a learned potential, and not DFT, 2 runs (74 to 79 atoms): 1 to 4 s each on one shared H100.", "rev-vdW-DF2 relaxation of a slab in our DFT code, 10 runs (74 to 79 atoms): 33 to 1,417 s each on 16 vCPUs (AMD EPYC, Intel Xeon).", "rev-vdW-DF2 single point on a slab in our DFT code, with a search for lower electronic states, 5 runs (74 to 79 atoms): 40 to 1,224 s each on 16 vCPUs (AMD EPYC, Intel Xeon).", "a search for a fragment's poses with the learned potential PET-MAD (69 atoms): 762 s on 16 vCPUs (AMD EPYC).", "a search for a fragment's poses among spectators with the learned potential PET-MAD (79 atoms): 495 s on 16 vCPUs (AMD EPYC).", "a search for spectators' places around a held fragment with the learned potential PET-MAD (79 atoms): 124 s on 16 vCPUs (Intel Xeon).", "r²SCAN+rVV10 single point on a slab in our DFT code, with a search for lower electronic states, 2 runs (74 to 79 atoms): 210 to 295 s each on 16 vCPUs (Intel Xeon).", "optB88-vdW single point on a slab in our DFT code, with a search for lower electronic states, 2 runs (74 to 79 atoms): 68 to 81 s each on 16 vCPUs (AMD EPYC, Intel Xeon).", "RPBE single point on a slab in our DFT code, with a search for lower electronic states, 2 runs (74 to 79 atoms): 26 to 54 s each on 16 vCPUs (AMD EPYC, Intel Xeon).", "rev-vdW-DF2 force constants of an adsorbate by finite differences in our DFT code (79 atoms): 491 s on 16 vCPUs (Intel Xeon)."]}